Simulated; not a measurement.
{"formula": "SrSnN2", "space_group": "I-42d", "property": "band gap", "method": {"name": "HSE06, without phonons or spin–orbit coupling, but for the values that name the coupling", "program": "dft", "known_error": "In our tests on 150 semiconductors to which it gave 1 to 4 eV, HSE06 missed the measured gap by 0.3 eV on average, and was up to about 1 eV too narrow in ionic ones."}, "notes": ["The change that spin–orbit coupling makes to the gap is from HSE06 made self-consistent with it."], "values": {"band_gap_eV": 2.18, "gap_type": "direct", "valence_top_at": "Γ", "conduction_bottom_at": "Γ", "least_direct_gap_eV": 2.18, "band_gap_with_spin_orbit_eV": 2.18, "least_direct_gap_with_spin_orbit_eV": 2.18}, "structure": {"cell": {"a": 5.926, "c": 7.742}, "sites": [["Sr", "4a", 0, 0, 0], ["Sn", "4b", 0, 0, 0.5], ["N", "8d", 0.3167, 0.25, 0.125]], "relaxed_in": "r²SCAN", "starting_structure": "a calculated one from the Alexandria database"}, "ground_state": {"method": "r²SCAN", "program": "dft", "energy_above_hull_meV_per_atom": 0, "band_gap_eV": 1.59, "band_gap_with_spin_orbit_eV": 1.59, "magnetic_order": "none"}, "run_times": {"this_property": ["HSE06 single point with band energies (8 atoms, 75 k-points, bands at 1 k-point): 20 s on 16 vCPUs (AMD EPYC).", "HSE06 single point (8 atoms, 3×3×3 k-mesh): 8 s on 16 vCPUs (AMD EPYC).", "HSE06+SOC single point (8 atoms, 3×3×3 k-mesh): 38 s on 16 vCPUs (AMD EPYC).", "Together these used 18 vCPU-minutes."]}}